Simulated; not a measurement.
{"material": "amorphous Si₆₄N₃₆ at 2.550 g/cm³", "nominal_atomic_percent": {"N": 36.0, "Si": 64.0}, "how_its_cells_were_made": "Learned potentials (NEPs) cooled 6 melts of about 100 atoms (starting temperature 2900 to 3500 K) at 5.8 to 24 K/ps, at the stated density. Of several coolings of each, the amorphous one of lowest energy was annealed by the learned potential PET-MAD. The amorphous ones were 6 from NEP89. VASP, in r²SCAN+rVV10 without spin, then relaxed each glass's atoms at 0 K. Springs hindered gas molecules from forming while it was hot. The density is an input. So fast a quench leaves far more dangling bonds than a real film has, and the composition may really crystallise or unmix.", "cell": "Number 1 of 6. One cell's values scatter about the glass's.", "atoms_in_the_cell": {"N": 36, "Si": 64}, "structure": {"method": "A learned potential's quench, last relaxed in r²SCAN+rVV10 by our DFT code.", "cubic_cell_side_angstrom": 11.444, "positions_angstrom": {"N": [[8.94, 4.11, 0.81], [7.76, 7.51, 5.73], [7.18, 8.63, 2.38], [7.21, 11.03, 1.03], [10.04, 2.2, 2.49], [7.11, 4.72, 6.79], [2.73, 0.13, 7.43], [0.93, 8.68, 5.36], [10.86, 0.02, 1.86], [5.07, 9.03, 0.37], [7.89, 8.71, 8.29], [9.8, 6.5, 8.05], [10.05, 9.03, 6.71], [0.61, 10.05, 11.23], [0.6, 8.9, 2.43], [8.37, 1.63, 10.47], [0.83, 9.67, 8.2], [9.76, 8.71, 3.93], [9.35, 4.11, 9.51], [7.22, 6.24, 9.17], [0.39, 11.28, 5.9], [3.03, 9.82, 9.9], [2.34, 6.36, 5.85], [7.53, 8.6, 10.93], [9.28, 6.56, 10.93], [3.24, 8.75, 7.14], [9.13, 6.53, 2.37], [10.15, 8.88, 9.65], [9.4, 5.38, 5.29], [5.27, 8.29, 9.12], [4.84, 6.31, 7.31], [10.76, 0.3, 9.39], [9.68, 8.97, 1.08], [10.86, 2.38, 11.25], [1.3, 4.11, 4.47], [0.05, 6.45, 3.95]], "Si": [[2.08, 8.24, 1.75], [3.62, 8.63, 3.54], [6.2, 5.74, 1.2], [10.43, 3.48, 8.22], [4.79, 8.02, 7.46], [6.98, 0.84, 11.23], [11.15, 9.88, 1.3], [6.99, 2.49, 2.8], [0.87, 5.61, 5.28], [3.27, 1.6, 8.27], [9.3, 3.08, 10.92], [2.51, 4.25, 3.06], [4.86, 4.07, 0.18], [8.9, 8.25, 2.48], [9.2, 1.92, 7.0], [7.09, 2.94, 6.6], [6.16, 5.63, 3.63], [3.41, 0.5, 1.57], [2.85, 3.97, 8.31], [6.76, 9.37, 0.82], [7.73, 5.76, 5.49], [10.45, 5.41, 6.77], [9.76, 0.58, 3.13], [10.7, 1.04, 5.3], [5.8, 0.13, 4.41], [9.54, 8.23, 8.13], [2.53, 8.07, 5.65], [2.46, 1.79, 10.51], [5.98, 11.34, 9.42], [7.67, 10.45, 8.18], [5.58, 1.86, 8.21], [9.96, 5.57, 3.6], [11.23, 1.69, 1.35], [7.39, 10.65, 5.86], [8.88, 8.85, 5.42], [11.33, 10.12, 9.62], [9.25, 8.31, 11.0], [3.61, 5.33, 6.51], [8.93, 5.77, 9.4], [2.43, 5.99, 1.17], [4.57, 7.46, 1.1], [9.09, 3.58, 2.49], [2.63, 4.29, 10.75], [2.08, 0.43, 5.79], [9.08, 0.68, 9.04], [1.14, 2.36, 4.59], [8.55, 5.78, 0.86], [0.17, 9.7, 6.56], [5.04, 3.78, 9.32], [1.88, 2.1, 2.3], [5.9, 7.97, 3.51], [4.72, 9.55, 10.16], [6.31, 8.58, 5.76], [0.2, 1.82, 9.78], [6.14, 5.39, 8.08], [5.39, 2.0, 1.07], [4.41, 4.33, 4.49], [2.32, 10.03, 0.08], [7.47, 0.18, 2.68], [3.6, 10.96, 3.88], [2.52, 9.98, 8.2], [5.8, 2.45, 4.75], [6.92, 7.91, 9.45], [0.02, 8.2, 3.91]]}}, "density": {"method": "It's an input.", "g_per_cm3": 2.55}, "pressure": {"method": "The static pressure at that density, in r²SCAN+rVV10 by our DFT code.", "known_error": "It was within 1.5 GPa of VASP's in 19 films. It depends on the quench, and isn't a prediction of a deposited film's stress.", "gpa": -3.0}, "thermal_conductivity": {"method": "Calculated by the harmonic theory of Allen and Feldman, in r²SCAN+rVV10 without spin, by our plane-wave PAW DFT code. That relaxed the cell's atoms again at its volume, to 0.003 eV/Å, and found its force constants by perturbation theory, at 500 eV and the k-point (¼, ¼, ¼). They were interpolated to 4×4×4 wavevectors, with the long-ranged forces of the Born charges. A mode's diffusivity sums its couplings to the others by the heat flux, and we gave that sum's delta function a Gaussian's standard deviation of 1.4 meV, which is four spacings of the lower half of the modes. The modes have Bose–Einstein statistics, and the structure is frozen at every temperature. Anharmonicity, the long free paths of sound waves, any electrons' heat and a film's interfaces are left out.", "known_error": "It failed its check, and can read far too low. For 17 films of silicon nitride, silicon and carbon at room temperature, it gave a median 0.7 of the measured value, and 0.4 to 1.0 for eight in ten. It told them apart no better than one constant does. Hydrogenated silicon came out at a third of the measured value, and a bulk diamond-like carbon at under a tenth. Three carbon films read 0.8 to 1.5 at room temperature, and 0.4 to 0.9 at 100 K.", "cautions": ["Some of these results are doubtful; see the notes after them."], "at_300_k_w_per_m_k": 0.973, "along_x_y_and_z_at_300_k_w_per_m_k": [0.869, 0.977, 1.07], "by_temperature_w_per_m_k": {"100 K": 0.447, "150 K": 0.661, "200 K": 0.807, "250 K": 0.905, "300 K": 0.973, "400 K": 1.06, "500 K": 1.1, "600 K": 1.13}, "notes_on_the_results": {"cautions": ["In this cell, halving or doubling the Gaussian changes the value at 100 K by 17%."]}}, "dielectric_response": {"method": "Perturbation theory in r²SCAN+rVV10 by our DFT code, on a shifted 2×2×2 mesh, with the ions' part from the harmonic modes at Γ. One soft mode can dominate that part in a cell.", "known_error": "These weren't checked against measurements, and defect levels in a quenched cell's gap can inflate them. In 16 cells the electronic constant was a median 7% above that of a method in VASP, and the static one 11%. In this cell, the program warned that the k-points may be too few for this response.", "electronic_dielectric_constant": 10.1, "static_dielectric_constant": 13.9, "mean_born_charges_e": {"N": -3.08, "Si": 1.73}}, "run_times": ["r²SCAN+rVV10 relaxation, perturbation theory with a field and Allen–Feldman sums in our DFT code (100 atoms): 839 s on 16 vCPUs (AMD EPYC)."]}